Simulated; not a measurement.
{"series": "N atoms in place of O in amorphous In–Ga–Zn oxides with In:Zn = 2:1", "what_changes": "Ga's share of the cations, and the rate of cooling where the members' names differ in it", "about": "These values are gathered from the members' own records, and the series may have further members that aren't given here. A pair of members is compared in the methods that have both. The methods disagree on it if two put it in opposite orders, each by more than any stated margin, and it's otherwise too close to tell if one is within that margin. Signs are counted likewise. A percentage is null where the mean size is within the margin. Agreement between methods doesn't show that they're right.", "quantities": [{"quantity": "the mean over sites of the level (+1/−1) from the conduction edge, in eV", "methods_and_checks": ["Plane-wave PAW DFT in our DFT code, in periodic amorphous cells of about 72 metal atoms that a learned potential quenched and r²SCAN relaxed. r²SCAN found the structures, and the hybrids are single points there. DD-PBE0 has 1/ε∞ of exact exchange, and HISS is a double range-separated hybrid. Each site is an O that was chosen at random, apart from its cell's others. \"HSE06, relaxed\" is no single point, but has each structure converged again in HSE06. At each charge DFT relaxed starting structures about the site. Where a first round of those gave a form of the wanted sort, with an even number of electrons, a learned potential proposed more. The lowest form of that sort was taken, which needn't be the lowest in the cell. Where hops were searched, it then settled, step by step, into any lower minimum that it reaches with its charge kept, either over less than 0.2 eV or, if that minimum is no hop away, by a way no higher than its lowest hop. The film wasn't annealed about it. At −1 it's the ion N³⁻ at the chosen O's site, or within 2.5 Å of it. At 0 that N has one hole, and at +1 it's bonded to a neighbouring O, wherever the two then lie. A lone N with two holes, or one that is bonded to several O, wasn't searched. A single hole counts as trapped if two atoms have at least 0.45 of its spin in r²SCAN, by Hirshfeld's moments. r²SCAN tends to spread a hole, and to distort the film too little about it. It may find none where a hybrid would, and the hybrids' single points may bind one too weakly. That, or a missed form, would make the correlation energy U too low. A formation energy has the Fermi level at the same method's conduction edge, counts N from ½N₂ and O from ½O₂ at rest, and has Kumagai and Oba's correction for a charge's images. A level (q/q′) is the Fermi level at which those charges' lowest forms tie. Unless they say otherwise, levels are counted from the same method's conduction edge in the perfect cell, with its atoms at rest, so a positive one is in the band. The valence edge is that cell's highest filled level, and a level under it means that the holes would rather be in the band. Two charges' forms may lie at different places, and what is calculated from both then includes the energy of that move. A site that has no such form, as one that traps nothing, has no value. Two sites that lead to one form count once. The methods share their sites, so they can agree on a difference that is only the sites' scatter. At 30 sites of ten such defects in three compositions, r²SCAN's search was repeated with up to twice the starts and other random shakes. Of their 55 forms, 51 kept their energy within 0.05 eV. The other four differed by 0.3 to 0.5 eV (20 to 35% of r²SCAN's mean gap), two each way, so a search can miss a lower form. In cells four times as large, relaxed again in r²SCAN at the lower cutoff and with no new search, 55 formation energies moved by 0.13 eV, and 39 levels by 0.12 (root mean squares; both about 9% of that gap). Those of charged added O, of two holes and of two trapped electrons moved by up to 0.5. At the same structures, 16 r²SCAN levels differed in VASP by 0.04 eV, and 47 formation energies by 0.08 (root mean squares; 3 and 6% of that gap). From each method's conduction edge, 27 two-electron levels of added O, and of N, F or Cl in an O's place, lay on average 0.60 eV higher in r²SCAN than in the RPA with G₀W₀'s edge, and 0.42 higher in HSE06 (20 and 14% of G₀W₀'s gap). DD-PBE0's and HISS's differed from the RPA's by 2 and 4% of it (root mean squares). No energy or level of this defect in an amorphous film was compared with a measurement, so those and their trends with composition are unchecked. In crystals, the enthalpies of making Zn₃N₂, GaN and InN from their metals' oxides and N₂, with O₂ given off, were compared with measured ones, at 298 K and with r²SCAN's harmonic modes. HSE06's were 8% too low (0.39 eV for each N; a root mean square), which misses our bar of 0.2 eV, DD-PBE0's 8%, r²SCAN's 6% and HISS's 3%. HSE06's changes between metals were off by 22% of the measured changes, within our bar of 50%. In crystalline ZnO, the (0/−1) level's depth under the conduction edge was compared with a measured optical threshold. HSE06's was 45% too shallow (0.95 eV), which misses our bar of 0.3 eV, r²SCAN's 72%, DD-PBE0's 30% and HISS's 27%, though a threshold can overstate a level's depth. There HSE06 puts most of the neutral form's hole on N, as is observed. The level's change between oxides is unchecked. HSE06's gap of amorphous InGaZnO₄ is 21% under measured ones, and DD-PBE0's and HISS's are 8 to 9% over."], "members": [{"member": "In:Ga:Zn = 2:0:1, cooled at 30 K/ps", "note": "Over 16 of 16 sites, with a standard error of about 0.07.", "r²SCAN": -0.08, "HSE06": -0.24, "DD-PBE0": -0.52, "HISS": -0.64, "HSE06, relaxed": -0.27}, {"member": "In:Ga:Zn = 2:1:1, cooled at 10 K/ps", "note": "Over 15 of 16 sites, with a standard error of about 0.06.", "r²SCAN": -0.59, "HSE06": -0.75, "DD-PBE0": -1.12, "HISS": -1.15, "HSE06, relaxed": -0.78}, {"member": "In:Ga:Zn = 2:2:1, cooled at 10 K/ps", "note": "Over 14 of 16 sites, with a standard error of about 0.06.", "r²SCAN": -0.63, "HSE06": -0.81, "DD-PBE0": -1.22, "HISS": -1.21, "HSE06, relaxed": -0.84}, {"member": "In:Ga:Zn = 2:3:1, cooled at 10 K/ps", "note": "Over 15 of 16 sites, with a standard error of about 0.08.", "r²SCAN": -0.8, "HSE06": -0.99, "DD-PBE0": -1.43, "HISS": -1.42, "HSE06, relaxed": -1.03}], "agreement": {"margin": 0.11, "all methods": {"on_each_member's_sign": {"agree": 3, "disagree": 0, "too_close_to_tell": 1}, "on_each_pair's_order": {"agree": 5, "disagree": 0, "too_close_to_tell": 1}}, "HSE06 against r²SCAN": {"on_each_member's_sign": {"agree": 3, "disagree": 0, "too_close_to_tell": 1}, "on_each_pair's_order": {"agree": 5, "disagree": 0, "too_close_to_tell": 1}, "mean_difference": -0.172, "mean_absolute_difference_as_percent_of_the_mean_size": 32.9, "mean_absolute_difference_in_changes_between_members_as_percent_of_their_mean_size": 5.0}, "DD-PBE0 against r²SCAN": {"on_each_member's_sign": {"agree": 3, "disagree": 0, "too_close_to_tell": 1}, "on_each_pair's_order": {"agree": 5, "disagree": 0, "too_close_to_tell": 1}, "mean_difference": -0.547, "mean_absolute_difference_as_percent_of_the_mean_size": 104.3, "mean_absolute_difference_in_changes_between_members_as_percent_of_their_mean_size": 28.6}, "HISS against r²SCAN": {"on_each_member's_sign": {"agree": 3, "disagree": 0, "too_close_to_tell": 1}, "on_each_pair's_order": {"agree": 5, "disagree": 0, "too_close_to_tell": 1}, "mean_difference": -0.58, "mean_absolute_difference_as_percent_of_the_mean_size": 110.5, "mean_absolute_difference_in_changes_between_members_as_percent_of_their_mean_size": 9.1}, "HSE06, relaxed against r²SCAN": {"on_each_member's_sign": {"agree": 3, "disagree": 0, "too_close_to_tell": 1}, "on_each_pair's_order": {"agree": 5, "disagree": 0, "too_close_to_tell": 1}, "mean_difference": -0.205, "mean_absolute_difference_as_percent_of_the_mean_size": 39.0, "mean_absolute_difference_in_changes_between_members_as_percent_of_their_mean_size": 6.4}}}, {"quantity": "the mean over sites of the level (+1/0) from the conduction edge, in eV", "methods_and_checks": ["Plane-wave PAW DFT in our DFT code, in periodic amorphous cells of about 72 metal atoms that a learned potential quenched and r²SCAN relaxed. r²SCAN found the structures, and the hybrids are single points there. DD-PBE0 has 1/ε∞ of exact exchange, and HISS is a double range-separated hybrid. Each site is an O that was chosen at random, apart from its cell's others. \"HSE06, relaxed\" is no single point, but has each structure converged again in HSE06. At each charge DFT relaxed starting structures about the site. Where a first round of those gave a form of the wanted sort, with an even number of electrons, a learned potential proposed more. The lowest form of that sort was taken, which needn't be the lowest in the cell. Where hops were searched, it then settled, step by step, into any lower minimum that it reaches with its charge kept, either over less than 0.2 eV or, if that minimum is no hop away, by a way no higher than its lowest hop. The film wasn't annealed about it. At −1 it's the ion N³⁻ at the chosen O's site, or within 2.5 Å of it. At 0 that N has one hole, and at +1 it's bonded to a neighbouring O, wherever the two then lie. A lone N with two holes, or one that is bonded to several O, wasn't searched. A single hole counts as trapped if two atoms have at least 0.45 of its spin in r²SCAN, by Hirshfeld's moments. r²SCAN tends to spread a hole, and to distort the film too little about it. It may find none where a hybrid would, and the hybrids' single points may bind one too weakly. That, or a missed form, would make the correlation energy U too low. A formation energy has the Fermi level at the same method's conduction edge, counts N from ½N₂ and O from ½O₂ at rest, and has Kumagai and Oba's correction for a charge's images. A level (q/q′) is the Fermi level at which those charges' lowest forms tie. Unless they say otherwise, levels are counted from the same method's conduction edge in the perfect cell, with its atoms at rest, so a positive one is in the band. The valence edge is that cell's highest filled level, and a level under it means that the holes would rather be in the band. Two charges' forms may lie at different places, and what is calculated from both then includes the energy of that move. A site that has no such form, as one that traps nothing, has no value. Two sites that lead to one form count once. The methods share their sites, so they can agree on a difference that is only the sites' scatter. At 30 sites of ten such defects in three compositions, r²SCAN's search was repeated with up to twice the starts and other random shakes. Of their 55 forms, 51 kept their energy within 0.05 eV. The other four differed by 0.3 to 0.5 eV (20 to 35% of r²SCAN's mean gap), two each way, so a search can miss a lower form. In cells four times as large, relaxed again in r²SCAN at the lower cutoff and with no new search, 55 formation energies moved by 0.13 eV, and 39 levels by 0.12 (root mean squares; both about 9% of that gap). Those of charged added O, of two holes and of two trapped electrons moved by up to 0.5. At the same structures, 16 r²SCAN levels differed in VASP by 0.04 eV, and 47 formation energies by 0.08 (root mean squares; 3 and 6% of that gap). From each method's conduction edge, 27 two-electron levels of added O, and of N, F or Cl in an O's place, lay on average 0.60 eV higher in r²SCAN than in the RPA with G₀W₀'s edge, and 0.42 higher in HSE06 (20 and 14% of G₀W₀'s gap). DD-PBE0's and HISS's differed from the RPA's by 2 and 4% of it (root mean squares). No energy or level of this defect in an amorphous film was compared with a measurement, so those and their trends with composition are unchecked. In crystals, the enthalpies of making Zn₃N₂, GaN and InN from their metals' oxides and N₂, with O₂ given off, were compared with measured ones, at 298 K and with r²SCAN's harmonic modes. HSE06's were 8% too low (0.39 eV for each N; a root mean square), which misses our bar of 0.2 eV, DD-PBE0's 8%, r²SCAN's 6% and HISS's 3%. HSE06's changes between metals were off by 22% of the measured changes, within our bar of 50%. In crystalline ZnO, the (0/−1) level's depth under the conduction edge was compared with a measured optical threshold. HSE06's was 45% too shallow (0.95 eV), which misses our bar of 0.3 eV, r²SCAN's 72%, DD-PBE0's 30% and HISS's 27%, though a threshold can overstate a level's depth. There HSE06 puts most of the neutral form's hole on N, as is observed. The level's change between oxides is unchecked. HSE06's gap of amorphous InGaZnO₄ is 21% under measured ones, and DD-PBE0's and HISS's are 8 to 9% over."], "members": [{"member": "In:Ga:Zn = 2:0:1, cooled at 30 K/ps", "note": "Over 15 of 16 sites, with a standard error of about 0.12.", "r²SCAN": -0.08, "HSE06": -0.08, "DD-PBE0": -0.37, "HISS": -0.59, "HSE06, relaxed": -0.11}, {"member": "In:Ga:Zn = 2:1:1, cooled at 10 K/ps", "note": "Over 15 of 16 sites, with a standard error of about 0.11.", "r²SCAN": -0.71, "HSE06": -0.7, "DD-PBE0": -1.09, "HISS": -1.23, "HSE06, relaxed": -0.74}, {"member": "In:Ga:Zn = 2:2:1, cooled at 10 K/ps", "note": "Over 14 of 16 sites, with a standard error of about 0.11.", "r²SCAN": -0.81, "HSE06": -0.89, "DD-PBE0": -1.34, "HISS": -1.48, "HSE06, relaxed": -0.92}, {"member": "In:Ga:Zn = 2:3:1, cooled at 10 K/ps", "note": "Over 16 of 16 sites, with a standard error of about 0.15.", "r²SCAN": -0.76, "HSE06": -0.82, "DD-PBE0": -1.29, "HISS": -1.39, "HSE06, relaxed": -0.86}], "agreement": {"margin": 0.21, "all methods": {"on_each_member's_sign": {"agree": 3, "disagree": 0, "too_close_to_tell": 1}, "on_each_pair's_order": {"agree": 3, "disagree": 0, "too_close_to_tell": 3}}, "HSE06 against r²SCAN": {"on_each_member's_sign": {"agree": 3, "disagree": 0, "too_close_to_tell": 1}, "on_each_pair's_order": {"agree": 3, "disagree": 0, "too_close_to_tell": 3}, "mean_difference": -0.0325, "mean_absolute_difference_as_percent_of_the_mean_size": 6.4, "mean_absolute_difference_in_changes_between_members_as_percent_of_their_mean_size": 14.7}, "DD-PBE0 against r²SCAN": {"on_each_member's_sign": {"agree": 3, "disagree": 0, "too_close_to_tell": 1}, "on_each_pair's_order": {"agree": 3, "disagree": 0, "too_close_to_tell": 3}, "mean_difference": -0.433, "mean_absolute_difference_as_percent_of_the_mean_size": 73.3, "mean_absolute_difference_in_changes_between_members_as_percent_of_their_mean_size": 38.8}, "HISS against r²SCAN": {"on_each_member's_sign": {"agree": 3, "disagree": 0, "too_close_to_tell": 1}, "on_each_pair's_order": {"agree": 3, "disagree": 0, "too_close_to_tell": 3}, "mean_difference": -0.583, "mean_absolute_difference_as_percent_of_the_mean_size": 98.7, "mean_absolute_difference_in_changes_between_members_as_percent_of_their_mean_size": 26.3}, "HSE06, relaxed against r²SCAN": {"on_each_member's_sign": {"agree": 3, "disagree": 0, "too_close_to_tell": 1}, "on_each_pair's_order": {"agree": 3, "disagree": 0, "too_close_to_tell": 3}, "mean_difference": -0.0675, "mean_absolute_difference_as_percent_of_the_mean_size": 11.4, "mean_absolute_difference_in_changes_between_members_as_percent_of_their_mean_size": 13.8}}}, {"quantity": "the mean over sites of the level (0/−1) from the conduction edge, in eV", "methods_and_checks": ["Plane-wave PAW DFT in our DFT code, in periodic amorphous cells of about 72 metal atoms that a learned potential quenched and r²SCAN relaxed. r²SCAN found the structures, and the hybrids are single points there. DD-PBE0 has 1/ε∞ of exact exchange, and HISS is a double range-separated hybrid. Each site is an O that was chosen at random, apart from its cell's others. \"HSE06, relaxed\" is no single point, but has each structure converged again in HSE06. At each charge DFT relaxed starting structures about the site. Where a first round of those gave a form of the wanted sort, with an even number of electrons, a learned potential proposed more. The lowest form of that sort was taken, which needn't be the lowest in the cell. Where hops were searched, it then settled, step by step, into any lower minimum that it reaches with its charge kept, either over less than 0.2 eV or, if that minimum is no hop away, by a way no higher than its lowest hop. The film wasn't annealed about it. At −1 it's the ion N³⁻ at the chosen O's site, or within 2.5 Å of it. At 0 that N has one hole, and at +1 it's bonded to a neighbouring O, wherever the two then lie. A lone N with two holes, or one that is bonded to several O, wasn't searched. A single hole counts as trapped if two atoms have at least 0.45 of its spin in r²SCAN, by Hirshfeld's moments. r²SCAN tends to spread a hole, and to distort the film too little about it. It may find none where a hybrid would, and the hybrids' single points may bind one too weakly. That, or a missed form, would make the correlation energy U too low. A formation energy has the Fermi level at the same method's conduction edge, counts N from ½N₂ and O from ½O₂ at rest, and has Kumagai and Oba's correction for a charge's images. A level (q/q′) is the Fermi level at which those charges' lowest forms tie. Unless they say otherwise, levels are counted from the same method's conduction edge in the perfect cell, with its atoms at rest, so a positive one is in the band. The valence edge is that cell's highest filled level, and a level under it means that the holes would rather be in the band. Two charges' forms may lie at different places, and what is calculated from both then includes the energy of that move. A site that has no such form, as one that traps nothing, has no value. Two sites that lead to one form count once. The methods share their sites, so they can agree on a difference that is only the sites' scatter. At 30 sites of ten such defects in three compositions, r²SCAN's search was repeated with up to twice the starts and other random shakes. Of their 55 forms, 51 kept their energy within 0.05 eV. The other four differed by 0.3 to 0.5 eV (20 to 35% of r²SCAN's mean gap), two each way, so a search can miss a lower form. In cells four times as large, relaxed again in r²SCAN at the lower cutoff and with no new search, 55 formation energies moved by 0.13 eV, and 39 levels by 0.12 (root mean squares; both about 9% of that gap). Those of charged added O, of two holes and of two trapped electrons moved by up to 0.5. At the same structures, 16 r²SCAN levels differed in VASP by 0.04 eV, and 47 formation energies by 0.08 (root mean squares; 3 and 6% of that gap). From each method's conduction edge, 27 two-electron levels of added O, and of N, F or Cl in an O's place, lay on average 0.60 eV higher in r²SCAN than in the RPA with G₀W₀'s edge, and 0.42 higher in HSE06 (20 and 14% of G₀W₀'s gap). DD-PBE0's and HISS's differed from the RPA's by 2 and 4% of it (root mean squares). No energy or level of this defect in an amorphous film was compared with a measurement, so those and their trends with composition are unchecked. In crystals, the enthalpies of making Zn₃N₂, GaN and InN from their metals' oxides and N₂, with O₂ given off, were compared with measured ones, at 298 K and with r²SCAN's harmonic modes. HSE06's were 8% too low (0.39 eV for each N; a root mean square), which misses our bar of 0.2 eV, DD-PBE0's 8%, r²SCAN's 6% and HISS's 3%. HSE06's changes between metals were off by 22% of the measured changes, within our bar of 50%. In crystalline ZnO, the (0/−1) level's depth under the conduction edge was compared with a measured optical threshold. HSE06's was 45% too shallow (0.95 eV), which misses our bar of 0.3 eV, r²SCAN's 72%, DD-PBE0's 30% and HISS's 27%, though a threshold can overstate a level's depth. There HSE06 puts most of the neutral form's hole on N, as is observed. The level's change between oxides is unchecked. HSE06's gap of amorphous InGaZnO₄ is 21% under measured ones, and DD-PBE0's and HISS's are 8 to 9% over."], "members": [{"member": "In:Ga:Zn = 2:0:1, cooled at 30 K/ps", "note": "Over 15 of 16 sites, with a standard error of about 0.08.", "r²SCAN": -0.07, "HSE06": -0.36, "DD-PBE0": -0.65, "HISS": -0.65, "HSE06, relaxed": -0.4}, {"member": "In:Ga:Zn = 2:1:1, cooled at 10 K/ps", "note": "Over 16 of 16 sites, with a standard error of about 0.09.", "r²SCAN": -0.49, "HSE06": -0.82, "DD-PBE0": -1.18, "HISS": -1.11, "HSE06, relaxed": -0.85}, {"member": "In:Ga:Zn = 2:2:1, cooled at 10 K/ps", "note": "Over 14 of 16 sites, with a standard error of about 0.09.", "r²SCAN": -0.47, "HSE06": -0.77, "DD-PBE0": -1.15, "HISS": -1.01, "HSE06, relaxed": -0.81}, {"member": "In:Ga:Zn = 2:3:1, cooled at 10 K/ps", "note": "Over 15 of 16 sites, with a standard error of about 0.06.", "r²SCAN": -0.84, "HSE06": -1.17, "DD-PBE0": -1.58, "HISS": -1.47, "HSE06, relaxed": -1.21}], "agreement": {"margin": 0.13, "all methods": {"on_each_member's_sign": {"agree": 3, "disagree": 0, "too_close_to_tell": 1}, "on_each_pair's_order": {"agree": 5, "disagree": 0, "too_close_to_tell": 1}}, "HSE06 against r²SCAN": {"on_each_member's_sign": {"agree": 3, "disagree": 0, "too_close_to_tell": 1}, "on_each_pair's_order": {"agree": 5, "disagree": 0, "too_close_to_tell": 1}, "mean_difference": -0.312, "mean_absolute_difference_as_percent_of_the_mean_size": 66.8, "mean_absolute_difference_in_changes_between_members_as_percent_of_their_mean_size": 6.4}, "DD-PBE0 against r²SCAN": {"on_each_member's_sign": {"agree": 3, "disagree": 0, "too_close_to_tell": 1}, "on_each_pair's_order": {"agree": 5, "disagree": 0, "too_close_to_tell": 1}, "mean_difference": -0.672, "mean_absolute_difference_as_percent_of_the_mean_size": 143.9, "mean_absolute_difference_in_changes_between_members_as_percent_of_their_mean_size": 21.0}, "HISS against r²SCAN": {"on_each_member's_sign": {"agree": 3, "disagree": 0, "too_close_to_tell": 1}, "on_each_pair's_order": {"agree": 5, "disagree": 0, "too_close_to_tell": 1}, "mean_difference": -0.593, "mean_absolute_difference_as_percent_of_the_mean_size": 126.7, "mean_absolute_difference_in_changes_between_members_as_percent_of_their_mean_size": 13.3}, "HSE06, relaxed against r²SCAN": {"on_each_member's_sign": {"agree": 3, "disagree": 0, "too_close_to_tell": 1}, "on_each_pair's_order": {"agree": 5, "disagree": 0, "too_close_to_tell": 1}, "mean_difference": -0.35, "mean_absolute_difference_as_percent_of_the_mean_size": 74.9, "mean_absolute_difference_in_changes_between_members_as_percent_of_their_mean_size": 6.0}}}, {"quantity": "the mean over sites of the level (+1/−1) over the valence edge, in eV", "methods_and_checks": ["Plane-wave PAW DFT in our DFT code, in periodic amorphous cells of about 72 metal atoms that a learned potential quenched and r²SCAN relaxed. r²SCAN found the structures, and the hybrids are single points there. DD-PBE0 has 1/ε∞ of exact exchange, and HISS is a double range-separated hybrid. Each site is an O that was chosen at random, apart from its cell's others. \"HSE06, relaxed\" is no single point, but has each structure converged again in HSE06. At each charge DFT relaxed starting structures about the site. Where a first round of those gave a form of the wanted sort, with an even number of electrons, a learned potential proposed more. The lowest form of that sort was taken, which needn't be the lowest in the cell. Where hops were searched, it then settled, step by step, into any lower minimum that it reaches with its charge kept, either over less than 0.2 eV or, if that minimum is no hop away, by a way no higher than its lowest hop. The film wasn't annealed about it. At −1 it's the ion N³⁻ at the chosen O's site, or within 2.5 Å of it. At 0 that N has one hole, and at +1 it's bonded to a neighbouring O, wherever the two then lie. A lone N with two holes, or one that is bonded to several O, wasn't searched. A single hole counts as trapped if two atoms have at least 0.45 of its spin in r²SCAN, by Hirshfeld's moments. r²SCAN tends to spread a hole, and to distort the film too little about it. It may find none where a hybrid would, and the hybrids' single points may bind one too weakly. That, or a missed form, would make the correlation energy U too low. A formation energy has the Fermi level at the same method's conduction edge, counts N from ½N₂ and O from ½O₂ at rest, and has Kumagai and Oba's correction for a charge's images. A level (q/q′) is the Fermi level at which those charges' lowest forms tie. Unless they say otherwise, levels are counted from the same method's conduction edge in the perfect cell, with its atoms at rest, so a positive one is in the band. The valence edge is that cell's highest filled level, and a level under it means that the holes would rather be in the band. Two charges' forms may lie at different places, and what is calculated from both then includes the energy of that move. A site that has no such form, as one that traps nothing, has no value. Two sites that lead to one form count once. The methods share their sites, so they can agree on a difference that is only the sites' scatter. At 30 sites of ten such defects in three compositions, r²SCAN's search was repeated with up to twice the starts and other random shakes. Of their 55 forms, 51 kept their energy within 0.05 eV. The other four differed by 0.3 to 0.5 eV (20 to 35% of r²SCAN's mean gap), two each way, so a search can miss a lower form. In cells four times as large, relaxed again in r²SCAN at the lower cutoff and with no new search, 55 formation energies moved by 0.13 eV, and 39 levels by 0.12 (root mean squares; both about 9% of that gap). Those of charged added O, of two holes and of two trapped electrons moved by up to 0.5. At the same structures, 16 r²SCAN levels differed in VASP by 0.04 eV, and 47 formation energies by 0.08 (root mean squares; 3 and 6% of that gap). From each method's conduction edge, 27 two-electron levels of added O, and of N, F or Cl in an O's place, lay on average 0.60 eV higher in r²SCAN than in the RPA with G₀W₀'s edge, and 0.42 higher in HSE06 (20 and 14% of G₀W₀'s gap). DD-PBE0's and HISS's differed from the RPA's by 2 and 4% of it (root mean squares). No energy or level of this defect in an amorphous film was compared with a measurement, so those and their trends with composition are unchecked. In crystals, the enthalpies of making Zn₃N₂, GaN and InN from their metals' oxides and N₂, with O₂ given off, were compared with measured ones, at 298 K and with r²SCAN's harmonic modes. HSE06's were 8% too low (0.39 eV for each N; a root mean square), which misses our bar of 0.2 eV, DD-PBE0's 8%, r²SCAN's 6% and HISS's 3%. HSE06's changes between metals were off by 22% of the measured changes, within our bar of 50%. In crystalline ZnO, the (0/−1) level's depth under the conduction edge was compared with a measured optical threshold. HSE06's was 45% too shallow (0.95 eV), which misses our bar of 0.3 eV, r²SCAN's 72%, DD-PBE0's 30% and HISS's 27%, though a threshold can overstate a level's depth. There HSE06 puts most of the neutral form's hole on N, as is observed. The level's change between oxides is unchecked. HSE06's gap of amorphous InGaZnO₄ is 21% under measured ones, and DD-PBE0's and HISS's are 8 to 9% over."], "members": [{"member": "In:Ga:Zn = 2:0:1, cooled at 30 K/ps", "note": "Over 16 of 16 sites, with a standard error of about 0.06.", "r²SCAN": 0.77, "HSE06": 1.66, "DD-PBE0": 2.02, "HISS": 2.14, "HSE06, relaxed": 1.7}, {"member": "In:Ga:Zn = 2:1:1, cooled at 10 K/ps", "note": "Over 15 of 16 sites, with a standard error of about 0.07.", "r²SCAN": 0.66, "HSE06": 1.58, "DD-PBE0": 2.06, "HISS": 2.1, "HSE06, relaxed": 1.61}, {"member": "In:Ga:Zn = 2:2:1, cooled at 10 K/ps", "note": "Over 14 of 16 sites, with a standard error of about 0.06.", "r²SCAN": 0.74, "HSE06": 1.69, "DD-PBE0": 2.24, "HISS": 2.21, "HSE06, relaxed": 1.7}, {"member": "In:Ga:Zn = 2:3:1, cooled at 10 K/ps", "note": "Over 15 of 16 sites, with a standard error of about 0.07.", "r²SCAN": 0.72, "HSE06": 1.64, "DD-PBE0": 2.22, "HISS": 2.17, "HSE06, relaxed": 1.67}], "agreement": {"margin": 0.09, "all methods": {"on_each_member's_sign": {"agree": 4, "disagree": 0}, "on_each_pair's_order": {"agree": 0, "disagree": 0, "too_close_to_tell": 6}}, "HSE06 against r²SCAN": {"on_each_member's_sign": {"agree": 4, "disagree": 0}, "on_each_pair's_order": {"agree": 0, "disagree": 0, "too_close_to_tell": 6}, "mean_difference": 0.92, "mean_absolute_difference_as_percent_of_the_mean_size": 127.3, "mean_absolute_difference_in_changes_between_members_as_percent_of_their_mean_size": null}, "DD-PBE0 against r²SCAN": {"on_each_member's_sign": {"agree": 4, "disagree": 0}, "on_each_pair's_order": {"agree": 0, "disagree": 0, "too_close_to_tell": 6}, "mean_difference": 1.41, "mean_absolute_difference_as_percent_of_the_mean_size": 195.5, "mean_absolute_difference_in_changes_between_members_as_percent_of_their_mean_size": null}, "HISS against r²SCAN": {"on_each_member's_sign": {"agree": 4, "disagree": 0}, "on_each_pair's_order": {"agree": 0, "disagree": 0, "too_close_to_tell": 6}, "mean_difference": 1.43, "mean_absolute_difference_as_percent_of_the_mean_size": 198.3, "mean_absolute_difference_in_changes_between_members_as_percent_of_their_mean_size": null}, "HSE06, relaxed against r²SCAN": {"on_each_member's_sign": {"agree": 4, "disagree": 0}, "on_each_pair's_order": {"agree": 0, "disagree": 0, "too_close_to_tell": 6}, "mean_difference": 0.948, "mean_absolute_difference_as_percent_of_the_mean_size": 131.1, "mean_absolute_difference_in_changes_between_members_as_percent_of_their_mean_size": null}}}, {"quantity": "the mean over sites of the level (+1/0) over the valence edge, in eV", "methods_and_checks": ["Plane-wave PAW DFT in our DFT code, in periodic amorphous cells of about 72 metal atoms that a learned potential quenched and r²SCAN relaxed. r²SCAN found the structures, and the hybrids are single points there. DD-PBE0 has 1/ε∞ of exact exchange, and HISS is a double range-separated hybrid. Each site is an O that was chosen at random, apart from its cell's others. \"HSE06, relaxed\" is no single point, but has each structure converged again in HSE06. At each charge DFT relaxed starting structures about the site. Where a first round of those gave a form of the wanted sort, with an even number of electrons, a learned potential proposed more. The lowest form of that sort was taken, which needn't be the lowest in the cell. Where hops were searched, it then settled, step by step, into any lower minimum that it reaches with its charge kept, either over less than 0.2 eV or, if that minimum is no hop away, by a way no higher than its lowest hop. The film wasn't annealed about it. At −1 it's the ion N³⁻ at the chosen O's site, or within 2.5 Å of it. At 0 that N has one hole, and at +1 it's bonded to a neighbouring O, wherever the two then lie. A lone N with two holes, or one that is bonded to several O, wasn't searched. A single hole counts as trapped if two atoms have at least 0.45 of its spin in r²SCAN, by Hirshfeld's moments. r²SCAN tends to spread a hole, and to distort the film too little about it. It may find none where a hybrid would, and the hybrids' single points may bind one too weakly. That, or a missed form, would make the correlation energy U too low. A formation energy has the Fermi level at the same method's conduction edge, counts N from ½N₂ and O from ½O₂ at rest, and has Kumagai and Oba's correction for a charge's images. A level (q/q′) is the Fermi level at which those charges' lowest forms tie. Unless they say otherwise, levels are counted from the same method's conduction edge in the perfect cell, with its atoms at rest, so a positive one is in the band. The valence edge is that cell's highest filled level, and a level under it means that the holes would rather be in the band. Two charges' forms may lie at different places, and what is calculated from both then includes the energy of that move. A site that has no such form, as one that traps nothing, has no value. Two sites that lead to one form count once. The methods share their sites, so they can agree on a difference that is only the sites' scatter. At 30 sites of ten such defects in three compositions, r²SCAN's search was repeated with up to twice the starts and other random shakes. Of their 55 forms, 51 kept their energy within 0.05 eV. The other four differed by 0.3 to 0.5 eV (20 to 35% of r²SCAN's mean gap), two each way, so a search can miss a lower form. In cells four times as large, relaxed again in r²SCAN at the lower cutoff and with no new search, 55 formation energies moved by 0.13 eV, and 39 levels by 0.12 (root mean squares; both about 9% of that gap). Those of charged added O, of two holes and of two trapped electrons moved by up to 0.5. At the same structures, 16 r²SCAN levels differed in VASP by 0.04 eV, and 47 formation energies by 0.08 (root mean squares; 3 and 6% of that gap). From each method's conduction edge, 27 two-electron levels of added O, and of N, F or Cl in an O's place, lay on average 0.60 eV higher in r²SCAN than in the RPA with G₀W₀'s edge, and 0.42 higher in HSE06 (20 and 14% of G₀W₀'s gap). DD-PBE0's and HISS's differed from the RPA's by 2 and 4% of it (root mean squares). No energy or level of this defect in an amorphous film was compared with a measurement, so those and their trends with composition are unchecked. In crystals, the enthalpies of making Zn₃N₂, GaN and InN from their metals' oxides and N₂, with O₂ given off, were compared with measured ones, at 298 K and with r²SCAN's harmonic modes. HSE06's were 8% too low (0.39 eV for each N; a root mean square), which misses our bar of 0.2 eV, DD-PBE0's 8%, r²SCAN's 6% and HISS's 3%. HSE06's changes between metals were off by 22% of the measured changes, within our bar of 50%. In crystalline ZnO, the (0/−1) level's depth under the conduction edge was compared with a measured optical threshold. HSE06's was 45% too shallow (0.95 eV), which misses our bar of 0.3 eV, r²SCAN's 72%, DD-PBE0's 30% and HISS's 27%, though a threshold can overstate a level's depth. There HSE06 puts most of the neutral form's hole on N, as is observed. The level's change between oxides is unchecked. HSE06's gap of amorphous InGaZnO₄ is 21% under measured ones, and DD-PBE0's and HISS's are 8 to 9% over."], "members": [{"member": "In:Ga:Zn = 2:0:1, cooled at 30 K/ps", "note": "Over 15 of 16 sites, with a standard error of about 0.12.", "r²SCAN": 0.77, "HSE06": 1.82, "DD-PBE0": 2.17, "HISS": 2.19, "HSE06, relaxed": 1.87}, {"member": "In:Ga:Zn = 2:1:1, cooled at 10 K/ps", "note": "Over 15 of 16 sites, with a standard error of about 0.11.", "r²SCAN": 0.54, "HSE06": 1.62, "DD-PBE0": 2.1, "HISS": 2.03, "HSE06, relaxed": 1.65}, {"member": "In:Ga:Zn = 2:2:1, cooled at 10 K/ps", "note": "Over 14 of 16 sites, with a standard error of about 0.10.", "r²SCAN": 0.57, "HSE06": 1.62, "DD-PBE0": 2.14, "HISS": 1.95, "HSE06, relaxed": 1.64}, {"member": "In:Ga:Zn = 2:3:1, cooled at 10 K/ps", "note": "Over 16 of 16 sites, with a standard error of about 0.13.", "r²SCAN": 0.77, "HSE06": 1.83, "DD-PBE0": 2.38, "HISS": 2.22, "HSE06, relaxed": 1.86}], "agreement": {"margin": 0.19, "all methods": {"on_each_member's_sign": {"agree": 4, "disagree": 0}, "on_each_pair's_order": {"agree": 1, "disagree": 0, "too_close_to_tell": 5}}, "HSE06 against r²SCAN": {"on_each_member's_sign": {"agree": 4, "disagree": 0}, "on_each_pair's_order": {"agree": 4, "disagree": 0, "too_close_to_tell": 2}, "mean_difference": 1.06, "mean_absolute_difference_as_percent_of_the_mean_size": 160.0, "mean_absolute_difference_in_changes_between_members_as_percent_of_their_mean_size": null}, "DD-PBE0 against r²SCAN": {"on_each_member's_sign": {"agree": 4, "disagree": 0}, "on_each_pair's_order": {"agree": 2, "disagree": 0, "too_close_to_tell": 4}, "mean_difference": 1.54, "mean_absolute_difference_as_percent_of_the_mean_size": 231.7, "mean_absolute_difference_in_changes_between_members_as_percent_of_their_mean_size": null}, "HISS against r²SCAN": {"on_each_member's_sign": {"agree": 4, "disagree": 0}, "on_each_pair's_order": {"agree": 2, "disagree": 0, "too_close_to_tell": 4}, "mean_difference": 1.44, "mean_absolute_difference_as_percent_of_the_mean_size": 216.6, "mean_absolute_difference_in_changes_between_members_as_percent_of_their_mean_size": null}, "HSE06, relaxed against r²SCAN": {"on_each_member's_sign": {"agree": 4, "disagree": 0}, "on_each_pair's_order": {"agree": 4, "disagree": 0, "too_close_to_tell": 2}, "mean_difference": 1.09, "mean_absolute_difference_as_percent_of_the_mean_size": 164.9, "mean_absolute_difference_in_changes_between_members_as_percent_of_their_mean_size": null}}}, {"quantity": "the mean over sites of the level (0/−1) over the valence edge, in eV", "methods_and_checks": ["Plane-wave PAW DFT in our DFT code, in periodic amorphous cells of about 72 metal atoms that a learned potential quenched and r²SCAN relaxed. r²SCAN found the structures, and the hybrids are single points there. DD-PBE0 has 1/ε∞ of exact exchange, and HISS is a double range-separated hybrid. Each site is an O that was chosen at random, apart from its cell's others. \"HSE06, relaxed\" is no single point, but has each structure converged again in HSE06. At each charge DFT relaxed starting structures about the site. Where a first round of those gave a form of the wanted sort, with an even number of electrons, a learned potential proposed more. The lowest form of that sort was taken, which needn't be the lowest in the cell. Where hops were searched, it then settled, step by step, into any lower minimum that it reaches with its charge kept, either over less than 0.2 eV or, if that minimum is no hop away, by a way no higher than its lowest hop. The film wasn't annealed about it. At −1 it's the ion N³⁻ at the chosen O's site, or within 2.5 Å of it. At 0 that N has one hole, and at +1 it's bonded to a neighbouring O, wherever the two then lie. A lone N with two holes, or one that is bonded to several O, wasn't searched. A single hole counts as trapped if two atoms have at least 0.45 of its spin in r²SCAN, by Hirshfeld's moments. r²SCAN tends to spread a hole, and to distort the film too little about it. It may find none where a hybrid would, and the hybrids' single points may bind one too weakly. That, or a missed form, would make the correlation energy U too low. A formation energy has the Fermi level at the same method's conduction edge, counts N from ½N₂ and O from ½O₂ at rest, and has Kumagai and Oba's correction for a charge's images. A level (q/q′) is the Fermi level at which those charges' lowest forms tie. Unless they say otherwise, levels are counted from the same method's conduction edge in the perfect cell, with its atoms at rest, so a positive one is in the band. The valence edge is that cell's highest filled level, and a level under it means that the holes would rather be in the band. Two charges' forms may lie at different places, and what is calculated from both then includes the energy of that move. A site that has no such form, as one that traps nothing, has no value. Two sites that lead to one form count once. The methods share their sites, so they can agree on a difference that is only the sites' scatter. At 30 sites of ten such defects in three compositions, r²SCAN's search was repeated with up to twice the starts and other random shakes. Of their 55 forms, 51 kept their energy within 0.05 eV. The other four differed by 0.3 to 0.5 eV (20 to 35% of r²SCAN's mean gap), two each way, so a search can miss a lower form. In cells four times as large, relaxed again in r²SCAN at the lower cutoff and with no new search, 55 formation energies moved by 0.13 eV, and 39 levels by 0.12 (root mean squares; both about 9% of that gap). Those of charged added O, of two holes and of two trapped electrons moved by up to 0.5. At the same structures, 16 r²SCAN levels differed in VASP by 0.04 eV, and 47 formation energies by 0.08 (root mean squares; 3 and 6% of that gap). From each method's conduction edge, 27 two-electron levels of added O, and of N, F or Cl in an O's place, lay on average 0.60 eV higher in r²SCAN than in the RPA with G₀W₀'s edge, and 0.42 higher in HSE06 (20 and 14% of G₀W₀'s gap). DD-PBE0's and HISS's differed from the RPA's by 2 and 4% of it (root mean squares). No energy or level of this defect in an amorphous film was compared with a measurement, so those and their trends with composition are unchecked. In crystals, the enthalpies of making Zn₃N₂, GaN and InN from their metals' oxides and N₂, with O₂ given off, were compared with measured ones, at 298 K and with r²SCAN's harmonic modes. HSE06's were 8% too low (0.39 eV for each N; a root mean square), which misses our bar of 0.2 eV, DD-PBE0's 8%, r²SCAN's 6% and HISS's 3%. HSE06's changes between metals were off by 22% of the measured changes, within our bar of 50%. In crystalline ZnO, the (0/−1) level's depth under the conduction edge was compared with a measured optical threshold. HSE06's was 45% too shallow (0.95 eV), which misses our bar of 0.3 eV, r²SCAN's 72%, DD-PBE0's 30% and HISS's 27%, though a threshold can overstate a level's depth. There HSE06 puts most of the neutral form's hole on N, as is observed. The level's change between oxides is unchecked. HSE06's gap of amorphous InGaZnO₄ is 21% under measured ones, and DD-PBE0's and HISS's are 8 to 9% over."], "members": [{"member": "In:Ga:Zn = 2:0:1, cooled at 30 K/ps", "note": "Over 15 of 16 sites, with a standard error of about 0.07.", "r²SCAN": 0.78, "HSE06": 1.53, "DD-PBE0": 1.9, "HISS": 2.13, "HSE06, relaxed": 1.57}, {"member": "In:Ga:Zn = 2:1:1, cooled at 10 K/ps", "note": "Over 16 of 16 sites, with a standard error of about 0.10.", "r²SCAN": 0.76, "HSE06": 1.5, "DD-PBE0": 2.0, "HISS": 2.14, "HSE06, relaxed": 1.54}, {"member": "In:Ga:Zn = 2:2:1, cooled at 10 K/ps", "note": "Over 14 of 16 sites, with a standard error of about 0.10.", "r²SCAN": 0.91, "HSE06": 1.73, "DD-PBE0": 2.32, "HISS": 2.42, "HSE06, relaxed": 1.74}, {"member": "In:Ga:Zn = 2:3:1, cooled at 10 K/ps", "note": "Over 15 of 16 sites, with a standard error of about 0.08.", "r²SCAN": 0.68, "HSE06": 1.47, "DD-PBE0": 2.07, "HISS": 2.12, "HSE06, relaxed": 1.49}], "agreement": {"margin": 0.14, "all methods": {"on_each_member's_sign": {"agree": 4, "disagree": 0}, "on_each_pair's_order": {"agree": 2, "disagree": 0, "too_close_to_tell": 4}}, "HSE06 against r²SCAN": {"on_each_member's_sign": {"agree": 4, "disagree": 0}, "on_each_pair's_order": {"agree": 2, "disagree": 0, "too_close_to_tell": 4}, "mean_difference": 0.775, "mean_absolute_difference_as_percent_of_the_mean_size": 99.0, "mean_absolute_difference_in_changes_between_members_as_percent_of_their_mean_size": null}, "DD-PBE0 against r²SCAN": {"on_each_member's_sign": {"agree": 4, "disagree": 0}, "on_each_pair's_order": {"agree": 2, "disagree": 0, "too_close_to_tell": 4}, "mean_difference": 1.29, "mean_absolute_difference_as_percent_of_the_mean_size": 164.9, "mean_absolute_difference_in_changes_between_members_as_percent_of_their_mean_size": null}, "HISS against r²SCAN": {"on_each_member's_sign": {"agree": 4, "disagree": 0}, "on_each_pair's_order": {"agree": 2, "disagree": 0, "too_close_to_tell": 4}, "mean_difference": 1.42, "mean_absolute_difference_as_percent_of_the_mean_size": 181.5, "mean_absolute_difference_in_changes_between_members_as_percent_of_their_mean_size": null}, "HSE06, relaxed against r²SCAN": {"on_each_member's_sign": {"agree": 4, "disagree": 0}, "on_each_pair's_order": {"agree": 2, "disagree": 0, "too_close_to_tell": 4}, "mean_difference": 0.802, "mean_absolute_difference_as_percent_of_the_mean_size": 102.6, "mean_absolute_difference_in_changes_between_members_as_percent_of_their_mean_size": null}}}, {"quantity": "the mean over sites of the correlation energy U, which is the second electron's level less the first's, in eV", "methods_and_checks": ["Plane-wave PAW DFT in our DFT code, in periodic amorphous cells of about 72 metal atoms that a learned potential quenched and r²SCAN relaxed. r²SCAN found the structures, and the hybrids are single points there. DD-PBE0 has 1/ε∞ of exact exchange, and HISS is a double range-separated hybrid. Each site is an O that was chosen at random, apart from its cell's others. \"HSE06, relaxed\" is no single point, but has each structure converged again in HSE06. At each charge DFT relaxed starting structures about the site. Where a first round of those gave a form of the wanted sort, with an even number of electrons, a learned potential proposed more. The lowest form of that sort was taken, which needn't be the lowest in the cell. Where hops were searched, it then settled, step by step, into any lower minimum that it reaches with its charge kept, either over less than 0.2 eV or, if that minimum is no hop away, by a way no higher than its lowest hop. The film wasn't annealed about it. At −1 it's the ion N³⁻ at the chosen O's site, or within 2.5 Å of it. At 0 that N has one hole, and at +1 it's bonded to a neighbouring O, wherever the two then lie. A lone N with two holes, or one that is bonded to several O, wasn't searched. A single hole counts as trapped if two atoms have at least 0.45 of its spin in r²SCAN, by Hirshfeld's moments. r²SCAN tends to spread a hole, and to distort the film too little about it. It may find none where a hybrid would, and the hybrids' single points may bind one too weakly. That, or a missed form, would make the correlation energy U too low. A formation energy has the Fermi level at the same method's conduction edge, counts N from ½N₂ and O from ½O₂ at rest, and has Kumagai and Oba's correction for a charge's images. A level (q/q′) is the Fermi level at which those charges' lowest forms tie. Unless they say otherwise, levels are counted from the same method's conduction edge in the perfect cell, with its atoms at rest, so a positive one is in the band. The valence edge is that cell's highest filled level, and a level under it means that the holes would rather be in the band. Two charges' forms may lie at different places, and what is calculated from both then includes the energy of that move. A site that has no such form, as one that traps nothing, has no value. Two sites that lead to one form count once. The methods share their sites, so they can agree on a difference that is only the sites' scatter. At 30 sites of ten such defects in three compositions, r²SCAN's search was repeated with up to twice the starts and other random shakes. Of their 55 forms, 51 kept their energy within 0.05 eV. The other four differed by 0.3 to 0.5 eV (20 to 35% of r²SCAN's mean gap), two each way, so a search can miss a lower form. In cells four times as large, relaxed again in r²SCAN at the lower cutoff and with no new search, 55 formation energies moved by 0.13 eV, and 39 levels by 0.12 (root mean squares; both about 9% of that gap). Those of charged added O, of two holes and of two trapped electrons moved by up to 0.5. At the same structures, 16 r²SCAN levels differed in VASP by 0.04 eV, and 47 formation energies by 0.08 (root mean squares; 3 and 6% of that gap). From each method's conduction edge, 27 two-electron levels of added O, and of N, F or Cl in an O's place, lay on average 0.60 eV higher in r²SCAN than in the RPA with G₀W₀'s edge, and 0.42 higher in HSE06 (20 and 14% of G₀W₀'s gap). DD-PBE0's and HISS's differed from the RPA's by 2 and 4% of it (root mean squares). No energy or level of this defect in an amorphous film was compared with a measurement, so those and their trends with composition are unchecked. In crystals, the enthalpies of making Zn₃N₂, GaN and InN from their metals' oxides and N₂, with O₂ given off, were compared with measured ones, at 298 K and with r²SCAN's harmonic modes. HSE06's were 8% too low (0.39 eV for each N; a root mean square), which misses our bar of 0.2 eV, DD-PBE0's 8%, r²SCAN's 6% and HISS's 3%. HSE06's changes between metals were off by 22% of the measured changes, within our bar of 50%. In crystalline ZnO, the (0/−1) level's depth under the conduction edge was compared with a measured optical threshold. HSE06's was 45% too shallow (0.95 eV), which misses our bar of 0.3 eV, r²SCAN's 72%, DD-PBE0's 30% and HISS's 27%, though a threshold can overstate a level's depth. There HSE06 puts most of the neutral form's hole on N, as is observed. The level's change between oxides is unchecked. HSE06's gap of amorphous InGaZnO₄ is 21% under measured ones, and DD-PBE0's and HISS's are 8 to 9% over."], "members": [{"member": "In:Ga:Zn = 2:0:1, cooled at 30 K/ps", "note": "Over 15 of 16 sites, with a standard error of about 0.15.", "r²SCAN": 0.01, "HSE06": -0.29, "DD-PBE0": -0.28, "HISS": -0.06, "HSE06, relaxed": -0.29}, {"member": "In:Ga:Zn = 2:1:1, cooled at 10 K/ps", "note": "Over 15 of 16 sites, with a standard error of about 0.16.", "r²SCAN": 0.23, "HSE06": -0.09, "DD-PBE0": -0.06, "HISS": 0.15, "HSE06, relaxed": -0.09}, {"member": "In:Ga:Zn = 2:2:1, cooled at 10 K/ps", "note": "Over 13 of 16 sites, with a standard error of about 0.18.", "r²SCAN": 0.37, "HSE06": 0.14, "DD-PBE0": 0.21, "HISS": 0.5, "HSE06, relaxed": 0.12}, {"member": "In:Ga:Zn = 2:3:1, cooled at 10 K/ps", "note": "Over 15 of 16 sites, with a standard error of about 0.19.", "r²SCAN": -0.08, "HSE06": -0.35, "DD-PBE0": -0.3, "HISS": -0.09, "HSE06, relaxed": -0.36}], "agreement": {"margin": 0.26, "all methods": {"on_each_member's_sign": {"agree": 0, "disagree": 0, "too_close_to_tell": 4}, "on_each_pair's_order": {"agree": 2, "disagree": 0, "too_close_to_tell": 4}}, "HSE06 against r²SCAN": {"on_each_member's_sign": {"agree": 0, "disagree": 0, "too_close_to_tell": 4}, "on_each_pair's_order": {"agree": 2, "disagree": 0, "too_close_to_tell": 4}, "mean_difference": -0.28, "mean_absolute_difference_as_percent_of_the_mean_size": null, "mean_absolute_difference_in_changes_between_members_as_percent_of_their_mean_size": 19.1}, "DD-PBE0 against r²SCAN": {"on_each_member's_sign": {"agree": 0, "disagree": 0, "too_close_to_tell": 4}, "on_each_pair's_order": {"agree": 2, "disagree": 0, "too_close_to_tell": 4}, "mean_difference": -0.24, "mean_absolute_difference_as_percent_of_the_mean_size": null, "mean_absolute_difference_in_changes_between_members_as_percent_of_their_mean_size": 29.3}, "HISS against r²SCAN": {"on_each_member's_sign": {"agree": 1, "disagree": 0, "too_close_to_tell": 3}, "on_each_pair's_order": {"agree": 2, "disagree": 0, "too_close_to_tell": 4}, "mean_difference": -0.0075, "mean_absolute_difference_as_percent_of_the_mean_size": null, "mean_absolute_difference_in_changes_between_members_as_percent_of_their_mean_size": 43.9}, "HSE06, relaxed against r²SCAN": {"on_each_member's_sign": {"agree": 0, "disagree": 0, "too_close_to_tell": 4}, "on_each_pair's_order": {"agree": 3, "disagree": 0, "too_close_to_tell": 3}, "mean_difference": -0.287, "mean_absolute_difference_as_percent_of_the_mean_size": null, "mean_absolute_difference_in_changes_between_members_as_percent_of_their_mean_size": 14.6}}}, {"quantity": "the mean over sites of the formation energy at charge +1, in eV"}, {"quantity": "the mean over sites of the formation energy at charge 0, in eV"}, {"quantity": "the mean over sites of the formation energy at charge −1, in eV"}, {"quantity": "the mean over sites of the energy of filling the same site's vacancy from ½N₂, from charge 0 to −1, with electrons at the conduction edge, in eV"}, {"quantity": "the mean over sites of the energy of filling the same site's vacancy from ½N₂, from charge +2 to −1, with electrons at the conduction edge, in eV"}]}